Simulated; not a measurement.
{"formula": "PbCl2", "space_group": "Pnma", "property": "relaxed structure and ground state", "method": {"name": "LDA", "program": "dft", "in_general": "The crystal is relaxed with density functional theory in a plane-wave PAW code, using LDA, the local density approximation, with spin. DFT starts from a learned potential's guess (PET-MAD or PET-OMat) where that lies near the starting structure, and from the starting structure too where the guess goes far. A few collinear magnetic orders are tried wherever a moment survives, and the relaxation keeps the starting symmetry unless such an order lowers it. All this is at 0 K, for perfectly ordered crystals, without zero-point energy, spin–orbit coupling, a Hubbard U or long-range dispersion forces.", "caveats": ["Spin–orbit coupling, which is left out, may narrow this gap. In our tests on 186 insulators with lead, pooled over methods from PBE and r²SCAN to hybrids and G₀W₀, it took 0.3 eV off the gap in the median, and up to 1.4.", "Its PAW files were made for PBE, and in tests two programs' LDA formation energies typically differed by 0.01 eV per atom, and by 0.02 in oxides."]}, "values": {"volume_Å3_per_atom": 24.22, "density_g_per_cm3": 6.36, "formation_energy_eV_per_atom": -1.337, "band_gap_eV": 3.56, "least_direct_gap_eV": 3.71, "magnetic_order": "none"}, "structure": {"cell": {"a": 7.403, "b": 4.412, "c": 8.898}, "sites": [["Pb", "4c", 0.2386, 0.25, 0.1007], ["Cl", "4c", 0.022, 0.25, 0.837], ["Cl", "4c", 0.1417, 0.25, 0.4245]], "relaxed_in": "LDA", "starting_structure": "a measured one from the Crystallography Open Database", "before_relaxation": {"space_group": "Pnma", "cell": {"a": 7.608, "b": 4.525, "c": 9.03}, "sites": [["Pb", "4c", 0.2383, 0.25, 0.0956], ["Cl", "4c", 0.0232, 0.25, 0.837], ["Cl", "4c", 0.139, 0.25, 0.4258]]}}, "measured": ["Measured at an unlisted temperature: a = 7.608 Å, b = 4.525 Å and c = 9.030 Å (Wyckoff, Crystal Structures, volume 1, 1963; COD 9009195). The relaxed volume is 6.5% smaller. In the measured cell, the relaxed fractional coordinates put every atom within 0.05 Å of its measured place."], "notes_on_the_results": {"notes": ["Relaxed PbCl₂: space group Pnma, 12 atoms in the primitive cell, 24.22 Å³ per atom, 6.36 g/cm³", "Neighbours: Pb has 7 Cl at 2.84 to 2.99 Å [2 more Cl at 3.53 Å]. Cl1 has 3 Pb (1 at 2.84 and 2 at 2.98 Å). Cl2 has 4 Pb (2 at 2.85, 1 at 2.97 and 1 at 2.99 Å).", "Formation energy: −1.337 eV per atom, from fcc Pb (space group Fm-3m) and Cl₂ molecules.", "Magnetism: no moments survive from a start with parallel spins.", "Band gap (LDA): 3.56 eV, indirect, from the zone-boundary point k = (0, 0.5, 0) to a point near k = (0.38, 0.26, 0). The least direct gap is 3.71 eV, at a point near k = (0.33, 0.31, 0.02). Spin–orbit coupling, which is left out, may narrow this gap. In our tests on 186 insulators with lead, pooled over methods from PBE and r²SCAN to hybrids and G₀W₀, it took 0.3 eV off the gap in the median, and up to 1.4. Here k is in the reciprocal axes of the conventional cell."]}, "run_times": {"this_calculation": ["LDA single point (12 atoms, 45 k-points, spin-polarised): 9 s on 4 vCPUs (AMD EPYC).", "LDA relaxation (12 atoms, 45 k-points, 8 steps): 20 s on 4 vCPUs (AMD EPYC).", "LDA relaxation (12 atoms, 144 k-points, 2 steps): 7 s on 16 vCPUs (Intel Xeon).", "LDA single point with band energies, 3 runs (12 atoms, 45 k-points): from 10 s (bands at 47 k-points) to 12 s (bands at 70 k-points) on 4 vCPUs (AMD EPYC), summing to 33 s.", "Together these used 6.0 vCPU-minutes."]}}